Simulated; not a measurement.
{"formula": "CrPd12Sb3", "space_group": "P4/mmm", "property": "Bader charges", "method": {"name": "r²SCAN, with Bader's analysis of the density", "program": "our DFT code", "known_error": "In our tests on over 100 crystals, our DFT code's and VASP's mean charges of an element differed by 0.01 e in the median, and by about 0.3 e at most, in perchlorates, where our DFT code's match a calculation with all the electrons."}, "notes": ["Sites are numbered by element in the order of the structure's list, and are given only where an element's atoms differ by 0.05 e or more.", "A Bader charge is not an oxidation state: in a salt it's usually smaller, and in an alloy it also counts how the atoms share the space.", "Our own script averages the atoms' charges, and gives any maximum of the density on a bond between two like atoms of a non-metal or metalloid to those atoms.", "Electrons between the atoms, as in an electride, count as an atom's unless the density has a maximum there.", "The values leave out spin–orbit coupling.", "The remaining notes are on the crystal's structure and ground state.", "r²SCAN puts the magnetic metals Cr, Fe and Co too low in energy beside many of their compounds, so one that has been made can seem unstable, most of all where that element is among its competing phases.", "r²SCAN can give a metal moments that are too large, or that the real one lacks, and can choose the wrong order."], "values": {"mean_charges_e": {"Cr": 0.95, "Pd": -0.24, "Sb": 0.66}, "charges_of_unlike_sites_e": {"Pd1": -0.34, "Pd2": -0.21, "Pd3": -0.22, "Pd4": -0.3, "Pd5": -0.19}, "mean_basin_volumes_Å3": {"Cr": 11.3, "Pd": 16.0, "Sb": 17.0}}, "structure": {"cell": {"a": 3.992, "c": 15.974}, "sites": [["Cr", "1a", 0, 0, 0], ["Pd", "1c", 0.5, 0.5, 0], ["Pd", "1d", 0.5, 0.5, 0.5], ["Pd", "2h", 0.5, 0.5, 0.2513], ["Pd", "4i", 0, 0.5, 0.1211], ["Pd", "4i", 0, 0.5, 0.3747], ["Sb", "1b", 0, 0, 0.5], ["Sb", "2g", 0, 0, 0.2389]], "relaxed_in": "r²SCAN", "starting_structure": "a calculated one from the Alexandria database"}, "ground_state": {"method": "r²SCAN", "program": "our DFT code", "energy_above_hull_meV_per_atom": 38, "magnetic_order": "antiferromagnetic"}, "run_times": {"this_property": ["Our DFT code, r²SCAN single point with Bader charges (32 atoms, 324 k-points, spin-polarised): 3.5 min on 16 vCPUs (AMD EPYC)."]}}